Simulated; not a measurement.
{"formula": "Ba2SrOs3O12", "space_group": "R-3m", "property": "electric field gradients and quadrupole couplings", "method": {"name": "r²SCAN", "program": "dft", "known_error": "In our tests on 74 crystals, 83 quadrupole couplings of various elements lay typically 10% from the measured ones, and within 25% four times in five, though small ones can be far off."}, "notes": ["The gradients are for atoms at rest. Vzz is the tensor's principal value of largest size. A coupling is the size of eQVzz/h, for the isotope's tabulated quadrupole moment Q (Stone, IAEA, INDC(NDS)-0833, 2021). A site's number counts its element's sites in the structure's order. The gradients are calculated with harder PAW data than usual, which can change the gradients at elements other than Os by about a tenth.", "Spin–orbit coupling is left out, which can move the gradients at and beside Os. In our tests it moved some heavy elements' by next to nothing, and Bi's in Bi₂Se₃ by over half."], "caution": "Some of these results are doubtful; see the notes after them.", "structure": {"cell": {"a": 7.297, "c": 16.362}, "sites": [["Ba", "6c", 0, 0, 0.3959], ["Sr", "3a", 0, 0, 0], ["Os", "9d", 0.5, 0, 0.5], ["O", "18h", 0.1373, 0.8627, 0.1436], ["O", "18h", 0.1358, 0.8642, 0.7267]], "relaxed_in": "r²SCAN", "starting_structure": "a calculated one from the Alexandria database"}, "values": {"sites": {"Ba": {"Vzz_1e21_V_per_m2": -3.68, "asymmetry": 0.0, "isotope": "137Ba", "quadrupole_coupling_size_MHz": 21.0, "highest_NQR_line_MHz": 10.5}, "Sr": {"Vzz_1e21_V_per_m2": 2.45, "asymmetry": 0.0, "isotope": "87Sr", "quadrupole_coupling_size_MHz": 18.1, "highest_NQR_line_MHz": 3.01}, "O1": {"Vzz_1e21_V_per_m2": 8.47, "asymmetry": 0.28, "isotope": "17O", "quadrupole_coupling_size_MHz": 5.24, "highest_NQR_line_MHz": 1.55}, "O2": {"Vzz_1e21_V_per_m2": -2.92, "asymmetry": 0.05, "isotope": "17O", "quadrupole_coupling_size_MHz": 1.81, "highest_NQR_line_MHz": 0.542}}}, "ground_state": {"method": "r²SCAN", "program": "dft", "energy_above_hull_meV_per_atom": 31, "magnetic_order": "none"}, "notes_on_the_results": {"notes": ["By Löwdin's projections, Os's d orbitals hold 5.65 electrons, and dxy + dx²−y² − (dxz + dyz)/2 − dz² is +0.25, with z along the axis of Vzz. These counts move charge from anions to cations, so they compare only between sites with like neighbours, and to about 0.03 electron. A positive imbalance makes Vzz more positive, but uneven p orbitals, which aren't counted, often outweigh it.", "Where the asymmetry is near 1, Vzz's sign and axis say little.", "The remaining notes are on the crystal's structure and ground state.", "In r²SCAN, a gap as narrow as this crystal's is often half the real one, or less."]}, "run_times": {"this_property": ["r²SCAN single point with electric field gradients (18 atoms, 175 k-points, 800 eV cutoff): 51 s on 4 vCPUs (Intel Xeon).", "r²SCAN single point (18 atoms, 175 k-points): 17 s on 4 vCPUs (AMD EPYC).", "Together these used 4.5 vCPU-minutes."]}}